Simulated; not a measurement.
{"step": "MoCl2* → MoCl* + Cl*", "face": "tetragonal MoSi₂(112)", "about": "Part of a network of reactions for the thermal atomic layer deposition of MoSi2 on itself. The slab was cut from the crystal at rev-vdW-DF2's lattice (a = 3.215, c = 7.867 Å), and is 8.3 Å thick, with its lowest 57% of atoms held and Si outermost. In rev-vdW-DF2 it had the lowest surface energy of 19 endings of 9 low-index faces that aren't polar, each in its smallest cell, at chemical potentials midway between those of the film's equilibria with its two neighbouring solids. In rev-vdW-DF2's tests of this slab with Cl, CO and an adatom, a finer k-mesh than the energies' moved an energy of adsorption by up to 0.02 eV (1.8%), a wider cell (where the site was the same) by 0.03 eV (2.3%), and more held layers by 0.09 eV (7.4%), where the percentages are of those energies' mean size. Its outer atoms shift off their symmetric places, in patterns that lie within 0.02 eV a cell of one another. The film is taken to be this form of the crystal, though it may grow in another, or be amorphous.", "method": "Plane-wave PAW DFT in our DFT code. rev-vdW-DF2 made the structures and vibrations, from starts that learned potentials proposed, and r²SCAN+rVV10, optB88-vdW and RPBE are single points on those structures. optB88-vdW is close kin to rev-vdW-DF2, so their agreement shows little, and RPBE has no dispersion, so it binds large fragments too weakly. A star marks what is adsorbed. Each fragment is alone in its cell on a clean face, where a film that grows is crowded and rough. Energies are electronic, with no zero-point energy unless they say so. The slab is Mo24Si60, with its lowest 48 atoms held, in a cell of 1.24 nm² by 25 Å, with a dipole correction. Its k-mesh is 2×2 shifted for structures and 3×3 for energies, which are extrapolated from a Gaussian smearing of 0.2 eV. Each energy had a search for lower electronic states. rev-vdW-DF2's also tested for a magnet, and the other methods have spin only where it found one. Wavenumbers are with the slab held still, so by the reduced mass the stretch of a bond to one of its atoms is too low, by up to about half where that atom is much the lighter. Reactants and products are each at their lowest found, and apart, from runs that aren't among those timed here. Atoms count as bonded within 1.22 times the sum of their covalent radii plus 0.1 Å, and hollows of different stacking aren't told apart.", "search": "The learned potential PET-MAD began 18 scans and 40 guesses with the bonds half made, and refined the lowest, which it also tried at 24 other places. Another learned potential climbed from 32 copies of the lowest tops. DFT tried 2 of the lowest paths, and a lower one may exist. Moves between sites and conformers are taken to be faster than the step. One calculator jumped between all these structures, which is the likely cause of any warning on its trajectory's energy.", "known_errors": ["Against 15 barriers of small molecules on Ru, Rh, Ir and NiAl, derived from measurements (three are those of functionals that match molecular beams, one of them RPBE), the mean absolute error was 0.41 eV (46% of the mean size) in rev-vdW-DF2, 0.50 (55%) in r²SCAN+rVV10, 0.35 (39%) in optB88-vdW and 0.16 (18%) in RPBE. On average rev-vdW-DF2 put the 7 from the gas 0.56 eV (77%) too low, the 5 splittings on the surface 0.29 eV (31%) too low and the 3 recombinations 0.28 eV (22%) too high. In rev-vdW-DF2, 29 differences between them of over 0.2 eV (0.87 on average) were 58% off, and 86% had the right sign. So rev-vdW-DF2 missed our pass mark (0.2 eV and 25%, with differences under 50% off and 85% right in sign). RPBE met it. Trends between faces are barely tested. No measured case had a halogen, a precursor or a large ligand, or was on Mo or a silicide.", "In all 26 whole reactions that were checked against tabulated enthalpies (of metal halides, carbonyls and RuO₄), all four methods put the way from the gaseous precursor to the film too far uphill, by a mean 1.6 to 1.9 eV a molecule (47% to 57% of the mean size). Their spread doesn't show this error, and how it's shared among the steps is unknown.", "A random 162 steps were searched again on PET-MAD alone, about three times as hard and from another seed. In rev-vdW-DF2 its top was over 0.1 eV lower (about 14% of a typical barrier) in 24, and that much higher in 11. Only 10 of the lower ones were converged saddles that lead to the products, and those were at most 0.5 eV lower.", "As a test of the program alone, VASP made r²SCAN+rVV10 single points on the same structures for 1099 steps of smaller fragments without spin. Its barriers differed from our DFT code's by a mean 0.004 eV (0.6% of their mean size), and by at most 0.03."], "outcome": "The top is a saddle that was converged on DFT's forces, with a negative curvature along its mode. DFT relaxations from its two sides gave the structures before and after it. Those could stop at 0.05 eV/Å, so either may be a shelf and no true minimum.", "top_above_the_reactants_eV": {"rev-vdW-DF2": 0.7, "r²SCAN+rVV10": 0.85, "optB88-vdW": 0.68, "RPBE": 0.71, "range": "0.17 eV, 23% of their mean size (0.17 eV without RPBE)"}, "reaction_energy_eV": {"rev-vdW-DF2": -0.19, "r²SCAN+rVV10": -0.13, "optB88-vdW": -0.24, "RPBE": -0.37, "range": "0.24 eV, 103% of their mean size (0.11 eV without RPBE)", "signs": "agree"}, "rates": {"about": "By transition-state theory, at kT/h over the highest in free energy of the top and the two sides, with no tunnelling, diffusion or count of equivalent paths. Where two fragments meet, a constant is per site, and is to be multiplied by both coverages. The adsorbate's atoms vibrate harmonically on a rigid slab, with imaginary modes and those under 50 cm⁻¹ raised to that, which understates the entropy of what is loosely bound.", "°C": [200, 300, 400], "forward": {"rev-vdW-DF2_zero_point_change_to_the_top_eV": -0.02, "rev-vdW-DF2_prefactor_over_the_top_at_300_°C_per_s": "5.6e+12", "log10_rate_constant_per_s": {"rev-vdW-DF2": [5.4, 6.7, 7.7], "r²SCAN+rVV10": [3.9, 5.4, 6.5], "optB88-vdW": [5.7, 6.9, 7.8], "RPBE": [5.4, 6.7, 7.6], "range": [1.8, 1.5, 1.3], "range_without_RPBE": [1.8, 1.5, 1.3]}}, "backward": {"rev-vdW-DF2_zero_point_change_to_the_top_eV": -0.01, "rev-vdW-DF2_prefactor_over_the_top_at_300_°C_per_s": "1.1e+12", "log10_rate_constant_per_s": {"rev-vdW-DF2": [2.7, 4.4, 5.5], "r²SCAN+rVV10": [1.7, 3.5, 4.8], "optB88-vdW": [2.4, 4.1, 5.3], "RPBE": [0.7, 2.7, 4.1], "range": [2.0, 1.7, 1.4], "range_without_RPBE": [1.0, 0.9, 0.7]}}}, "in_rev-vdW-DF2": {"apart": {"MoCl2*": "Mo to 2 Mo and 5 Si; Cl to 1 Si (×2)", "MoCl*": "Mo to 2 Mo and 5 Si", "Cl*": "Cl to 1 Si"}, "along_the_path": {"before": {"eV_against_the_top_on_the_structures_mesh": -0.58, "parting_Mo1–Cl2_Å": 2.34, "bonded": "Mo to 2 Mo and 5 Si; Cl to 1 Si"}, "top": {"eV_against_the_top_on_the_structures_mesh": 0.0, "parting_Mo1–Cl2_Å": 2.9, "bonded": "Mo to 2 Mo and 5 Si; Cl to 1 Si (×2)"}, "after": {"eV_against_the_top_on_the_structures_mesh": -0.81, "parting_Mo1–Cl2_Å": 4.5, "bonded": "Mo to 2 Mo and 5 Si; Cl to 1 Si"}}, "at_the_top": {"bonds_to_the_slab_Å": {"Mo1–Si(s)": [2.46, 2.5, 2.5, 2.53, 2.61], "Mo1–Mo(s)": [3.15, 3.19], "Cl2–Si(s)": [2.49], "Cl3–Si(s)": [2.29]}, "own_bonds_Å": {"Mo1–Cl2": 2.9, "Mo1–Cl3": 2.56}, "bader_charge_e": -0.87, "bader_charges_e": {"Mo1": 0.39, "Cl2": -0.61, "Cl3": -0.64}, "work_function_eV": {"clean": 4.58, "with_it": 4.98}, "d_band_centre_of_the_bonded_atoms_when_clean_eV": -0.28, "largest_move_of_a_slab_atom_Å": 0.38, "wavenumbers_cm-1": "98i 75 78 105 170 180 182 208 273", "structure_Å": "Mo1 0.00 0.00 0.72; Cl2 2.44 0.54 2.18; Cl3 -1.85 0.67 2.36; Si(s) -0.09 -0.02 -1.78; Mo(s) -0.90 2.42 -1.15; Mo(s) 2.34 -0.79 -1.22; Si(s) 1.48 1.56 -0.47; Si(s) -1.69 -1.61 -0.46; Si(s) -2.34 0.75 0.12; Si(s) 0.73 -2.29 0.03; Si(s) 3.80 0.90 0.12"}}, "run_times": ["a search for a fragment's poses with the learned potential PET-MAD (87 atoms): 419 s on 16 vCPUs (AMD EPYC).", "a search for a step's saddles with the learned potential PET-MAD (87 atoms): 1,266 s on 16 vCPUs (AMD EPYC).", "rev-vdW-DF2 search for a saddle and its ends in our DFT code, with the learned potential PET-MAD choosing the steps (87 atoms): 809 s on 16 vCPUs (AMD EPYC).", "rev-vdW-DF2 relaxation of a slab in our DFT code (84 atoms): 23 s on 16 vCPUs (AMD EPYC).", "rev-vdW-DF2 single point on a slab in our DFT code, with a search for lower electronic states, 3 runs (84 to 87 atoms): 16 to 255 s each on 16 vCPUs (AMD EPYC).", "r²SCAN+rVV10 single point on a slab in our DFT code, with a search for lower electronic states, 2 runs (84 to 87 atoms): 92 to 102 s each on 16 vCPUs (AMD EPYC).", "optB88-vdW single point on a slab in our DFT code, with a search for lower electronic states, 2 runs (84 to 87 atoms): 29 to 42 s each on 16 vCPUs (AMD EPYC).", "RPBE single point on a slab in our DFT code, with a search for lower electronic states, 2 runs (84 to 87 atoms): 29 to 41 s each on 16 vCPUs (AMD EPYC).", "searches for saddles and their ends with a learned potential, and not DFT (87 atoms): 23 s on one shared H100.", "rev-vdW-DF2 force constants of an adsorbate by finite differences in our DFT code (87 atoms): 201 s on 16 vCPUs (AMD EPYC)."]}